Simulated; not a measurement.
{"formula": "CaIr2B2", "space_group": "Fddd", "property": "relaxed structure and formation energy", "method": {"name": "r²SCAN", "program": "our DFT code", "known_error": "On alloys and other crystals with few anions or none in our tests, it missed measured formation enthalpies by 0.05 eV per atom and volumes by 1.5% on average."}, "notes": ["A learned potential took the relaxation's first steps, and DFT finished it. No distortion of lower symmetry was looked for, except any that an order of spins or orbitals brings, so the crystal may be unstable against one.", "The values with spin–orbit coupling rest on a further run, with no atom moved. All the others leave it out. In our tests on six compounds, our DFT code and VASP differed by 0.01 eV per atom on average in the coupling's effect on the formation energy.", "The hull is built from a list of measured and predicted phases of these elements, in the same method. Most of those were relaxed by a learned potential and then loosely by DFT, which in a few left the potential's cell as it was.", "In our tests the cohesive energies of 22 transition metals missed by 0.4 eV per atom on average, and a compound carries its elements' errors in proportion.", "The states at the Fermi level are averaged over about 0.1 eV.", "The formation energy is relative to fcc Ca, fcc Ir and α-rhombohedral B."], "values": {"formation_energy_eV_per_atom": -0.779, "energy_above_hull_meV_per_atom": 0, "cohesive_energy_eV_per_atom": 6.52, "band_gap_eV": 0.0, "states_at_fermi_level_per_eV_per_atom": 0.14, "unenhanced_sommerfeld_coefficient_mJ_per_K2_per_mol_of_atoms": 0.34, "density_g_per_cm3": 10.12, "volume_Å3_per_atom": 14.65, "magnetic_order": "none", "formation_energy_with_spin_orbit_eV_per_atom": -0.762, "band_gap_with_spin_orbit_eV": 0.0, "states_at_fermi_level_with_spin_orbit_per_eV_per_atom": 0.15, "dimensions_of_bonding": 3, "is_polar": false, "nearest_neighbours_Å": {"Ir–B": 2.07, "Ca–B": 2.98}, "neighbours": {"Ca": "10 B (2 at 2.98, 4 at 3.12 and 4 at 3.40 Å) and 8 Ir (4 at 3.03 and 4 at 3.28 Å)", "Ir": "4 B (2 at 2.07 and 2 at 2.15 Å), 3 Ir (2 at 2.75 and 1 at 2.78 Å) and 4 Ca (2 at 3.03 and 2 at 3.28 Å)", "B": "4 Ir (2 at 2.07 and 2 at 2.15 Å) and 5 Ca (1 at 2.98, 2 at 3.12 and 2 at 3.40 Å)"}, "shortest_distances_of_other_pairs_Å": {"Ca–Ca": 3.83}, "lowest_mixture_of_other_formulas": [{"formula": "Ca2Ir5B4", "space_group": "Fmmm", "share_of_atoms": 0.776, "formation_energy_eV_per_atom": -0.709, "structure_is_by_analogy": true}, {"formula": "CaIrB", "space_group": "Cmce", "share_of_atoms": 0.141, "formation_energy_eV_per_atom": -0.636, "structure_is_from": "Alexandria"}, {"formula": "CaB6", "space_group": "Pm-3m", "share_of_atoms": 0.082, "formation_energy_eV_per_atom": -0.477, "structure_is_from": "the Materials Project"}], "energy_above_that_mixture_meV_per_atom": -99}, "measured": ["Measured at an unlisted temperature: a = 5.877 Å, b = 9.257 Å and c = 10.727 Å (Zeitschrift für Naturforschung B 33, 1430, 1978; COD 7209442). The relaxed volume is 0.4% larger. In the measured cell, the relaxed fractional coordinates put every atom within 0.02 Å of its measured place.", "Measured: volume 14.59 Å³/atom (diffraction)."], "structure": {"origin_choice": 2, "cell": {"a": 5.949, "b": 9.243, "c": 10.654}, "sites": [["Ca", "8a", 0.125, 0.125, 0.125], ["Ir", "16g", 0.125, 0.125, 0.4947], ["B", "16f", 0.125, 0.4473, 0.125]], "relaxed_in": "r²SCAN", "before_relaxation": {"source": "a measured one from the Crystallography Open Database", "space_group": "Fddd", "origin_choice": 2, "cell": {"a": 5.877, "b": 9.257, "c": 10.727}, "sites": [["Ca", "8a", 0.125, 0.125, 0.125], ["Ir", "16g", 0.125, 0.125, 0.496], ["B", "16f", 0.125, 0.4452, 0.125]]}}, "notes_on_the_results": {"notes": ["Learned potentials relaxed some other structures of this formula and put them higher, and DFT didn't calculate them. The nearest is in space group I4/mmm, and is estimated to lie about 140 meV per atom higher.", "The relaxed crystal is itself among the listed phases, one from the Materials Project, and the Materials Project or the COD lists a sample in its space group.", "No lower state came from starting with parallel spins.", "Its electrons could fill whole bands, but these overlap the next by at least 0.74 eV."]}, "run_times": {"relaxation_and_ground_state": ["Our DFT code, r²SCAN single point, 5 runs (10 atoms): from 4 s (240 k-points, light settings) to 26 s (72 k-points, spin-polarised) on 4 vCPUs (AMD EPYC), summing to 80 s.", "Our DFT code, r²SCAN relaxation (10 atoms, 256 k-points, 8 steps): 27 s on 16 vCPUs (Intel Xeon).", "Our DFT code, r²SCAN single point with band energies, 2 runs (10 atoms, 7×7×7 k-mesh): 9 s (bands at 258 k-points) and 12 s (bands at 848 k-points) on 16 vCPUs.", "Our DFT code, r²SCAN single point with band energies, 2 runs (10 atoms, 7×7×7 k-mesh): 7 s (bands at 33 k-points) and 13 s (bands at 26 k-points) on 4 vCPUs.", "Our DFT code, r²SCAN single point with density of states (10 atoms, 135 k-points, 1,080-point k-mesh for the density of states): 7 s on 16 vCPUs (AMD EPYC).", "Our DFT code, r²SCAN+SOC single point with density of states (10 atoms, 135 k-points, 1,080-point k-mesh for the density of states): 75 s on 16 vCPUs (Intel Xeon).", "Together these used 41 vCPU-minutes."]}}